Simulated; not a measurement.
{"formula": "K3HSe2O8", "space_group": "C2/c", "property": "surface energy and band edges", "of": {"face": "(0 0 1)", "terminations": ["half a plane of K, with K at 0.96 Å and 2 O at 1.24 Å beneath it as cut", "half a plane of K, with K at 0.96 Å and 2 O at 1.24 Å beneath it as cut"]}, "method": {"name": "r²SCAN on a slab, with HSE06 for the band edges that are marked so", "program": "dft", "known_error": "In our tests on ten faces, ionisation energies were on average 0.4 eV off in HSE06 and 0.8 in r²SCAN, and up to 1.1 and 1.7 too low (MgO), and seven faces' affinities 0.3 and 0.4 eV off on average, and up to 0.9 and 1.2; the surface energy is untested."}, "notes": ["The band edges are the crystal's own, and leave out the face's states in the gap, which either side may hold.", "The cut leaves half of one plane on each side, and a face that ends in a whole plane can have very different values.", "The slab's two sides end in the same planes, but their atoms may lie differently, so its energy and stress are their means, and any pair of numbers has one for each.", "The slab is bare and stoichiometric. A learned potential (PET-OMat) chose its cut and starting positions, from which r²SCAN relaxed it, with its middle held. A reconstruction may have been missed.", "The remaining notes are on the crystal's structure and ground state.", "The gap in r²SCAN is typically 20 to 30% too narrow, by our tests."], "structure": {"cell": {"a": 14.928, "b": 5.904, "c": 10.088, "beta": 103.78}, "sites": [["K", "4e", 0, 0.2391, 0.25], ["K", "8f", 0.1947, 0.2662, 0.6518], ["H", "4a", 0, 0, 0], ["Se", "8f", 0.1166, 0.2293, 0.9612], ["O", "8f", 0.0015, 0.1739, 0.9364], ["O", "8f", 0.1287, 0.4624, 0.8808], ["O", "8f", 0.155, 0.2506, 0.1267], ["O", "8f", 0.1592, 0.0082, 0.9001]], "relaxed_in": "r²SCAN", "starting_structure": "a measured one from the Crystallography Open Database", "slab": {"atoms": 168, "thickness_A": 29.4, "surface_cell": {"a": 8.03, "b": 11.58, "gamma": 108.5}}}, "values": {"mean_surface_energy_J_per_m2": 0.28, "ionisation_energy_eV": [6.22, 6.2], "electron_affinity_eV": [1.57, 1.55], "ionisation_energy_hse06_eV": [7.11, 7.08], "electron_affinity_hse06_eV": [1.18, 1.16], "filled_surface_states_above_valence_top_eV": 0.48, "mean_tensile_surface_stress_averaged_over_directions_N_per_m": 0.1, "outer_atoms_move_out_from_slab_middle_A": [{"K": -0.42}, {"K": -0.43}]}, "ground_state": {"method": "r²SCAN", "program": "dft", "energy_above_hull_meV_per_atom": 0, "magnetic_order": "none"}, "notes_on_the_results": {"notes": ["The cut breaks 22.7 K–O (2.71 to 3.08 Å) bonds per nm², besides 2.3 K–O (3.19 Å) contacts, for the two new faces together.", "Another cut of this face gives 0.3 J/m²."]}, "run_times": {"this_property": ["The learned potential PET-OMat, first guess at the structure, which DFT may not use (28 atoms): 13 s on 4 vCPUs (AMD EPYC).", "The learned potential PET-OMat, screening and relaxations of candidate slabs, 4 runs: from 4.3 min (at most 200 atoms, 1 face) to 18 min (at most 128 atoms, 14 faces) on 16 vCPUs, summing to 36 min.", "r²SCAN relaxation in a fixed cell, 8 runs (cell with vacuum): from 27 s (56 atoms, 6 k-points, 6 steps) to 3.1 min (168 atoms, 6 k-points, 10 steps) on 16 vCPUs (AMD EPYC), summing to 14 min.", "r²SCAN single point, 16 runs: from 11 s (56 atoms, 24 k-points) to 2.1 min (168 atoms, 6 k-points, cell with vacuum) on 16 vCPUs, summing to 14 min.", "r²SCAN single point (28 atoms, 32 k-points): 22 s on 4 vCPUs (Intel Xeon).", "r²SCAN single point with band energies, 4 runs (cell with vacuum): from 61 s (84 atoms, 8 k-points, bands at 18 k-points) to 5.0 min (168 atoms, 6 k-points, bands at 17 k-points) on 16 vCPUs, summing to 13 min.", "r²SCAN single point with band energies, 2 runs (28 atoms, bands at 1 k-point): 6 s (15 k-points) and 25 s (24 k-points) on 4 vCPUs.", "HSE06 single point, 5 runs: from 11 s (28 atoms, 15 k-points) to 5.7 min (112 atoms, 4 k-points, cell with vacuum) on 16 vCPUs (AMD EPYC), summing to 14 min.", "Together these used 24 vCPU-hours.", "These runs were for 4 cuts of its faces together."]}}